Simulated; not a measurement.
{"material": "amorphous B₃₁Si₃₁Na₂₅P₁₃ oxide", "family": "silicate glasses and oxynitrides", "design": {"base": "Si", "second": "B", "second_percent": 31, "third": "Na", "third_percent": 25, "fourth": "P", "fourth_percent": 13, "nitrogen": 0}, "nominal_atomic_percent": {"B": 12.23, "Na": 9.86, "O": 60.55, "P": 5.13, "Si": 12.23}, "method": "One cell of this glass, which learned potentials quenched from the melt and DFT then relaxed. One cell's values scatter about the glass's. Springs kept the hot anions from pairing. So fast a quench leaves more disorder than a real glass has, and the composition may really crystallise or unmix. VASP then calculated the cells in r²SCAN+rVV10 at one k-point, without spin. A cell counts as relaxed if no force is over 0.15 eV/Å. A learned potential proposes how the ions follow a strain or a field, and directions in which it slides are pinned. That can leave one cell's modulus a fifth too high. The moduli are Voigt's averages, an upper bound. Neighbours are counted within 1.32 times the cation's usual distance to its three nearest anions, and their means are over the cations. The mean bond length averages each kind of bond's median. The formation energy is from the elements' crystals and molecules, whose runs had their own cutoff and k-meshes, with no correction. The electrons' responses are plain r²SCAN's. The spectrum is of independent electrons on a finer mesh, with the empty bands raised by HSE06's shift. Tauc's line is fitted where α is 30,000 to 200,000 per cm, and no gap is given where it ends well below the cells' lowest transitions. The index is at 633 nm, from ε∞ in a finite field, with that spectrum's dispersion.", "check_against_measurements": {"summary": "Against measurements on dense films and bulk glasses of oxides and oxynitrides, this method's mean error, and its root-mean-square error in a change, were: density 1% low and 5% (45 cases); Young's modulus 18% low and 21% (29 cases); index 1% high and 3% (34 cases); dielectric constant κ 3% low and 37% (76 cases); Tauc gap 13% low and 23% (31 cases, and 1 with no value). Over amorphous materials of all sorts, they were 1% high and 2% for 50 bond lengths, and 1% high and 13% for 53 coordination numbers. No formation energy or thermal conductivity was compared.", "properties": {"density": {"bar": "met", "least_change_taken_as_resolved": "12%"}, "Young's modulus": {"bar": "missed, with an error in a change of 21% (23% among films), against a bar of 11% and 64% for predicting no change", "least_change_taken_as_resolved": "26%"}, "refractive index": {"bar": "missed, with an error in a change of 4.1% among films, against a bar of 3.5% and 19% for predicting no change", "least_change_taken_as_resolved": "7%"}, "dielectric constant κ": {"bar": "missed, with an error in a change of 37% (45% among films), against a bar of 15% and 90% for predicting no change", "least_change_taken_as_resolved": "57%"}, "Tauc gap": {"bar": "missed, with an error in a change of 23%, against a bar of 9% and 39% for predicting no change", "least_change_taken_as_resolved": "26%"}, "mean bond length": {"bar": "missed, with an error in a change of 2.7% among films, against a bar of 2% and 22% for predicting no change", "least_change_taken_as_resolved": "4%"}, "mean coordination number": {"bar": "missed, with an error in a change of 13% (15% among films), against a bar of 10% and 69% for predicting no change", "least_change_taken_as_resolved": "17%"}}}, "atoms_in_the_cell": {"B": 12, "Na": 9, "O": 59, "P": 5, "Si": 12}, "density_g_per_cm3": 2.148, "youngs_modulus_gpa": 31.67, "mean_coordination": 3.974, "mean_bond_length_angstrom": 1.777, "formation_energy_ev_per_atom": -2.638, "static_dielectric_constant": 4.521, "refractive_index": 1.456, "tauc_gap_ev": 6.996, "bulk_modulus_gpa": 29.653, "shear_modulus_gpa": 11.978, "electronic_dielectric_constant": 2.095, "hse06_gap_between_levels_at_gamma_ev": 5.982, "failures": [], "structure_from_the_learned_potential": {"cubic_cell_side_angstrom": 11.082, "positions_angstrom": {"B": [[6.644, 4.857, 5.44], [5.61, 5.423, 3.437], [2.992, 4.231, 4.231], [10.375, 7.656, 4.445], [10.091, 2.055, 0.59], [7.18, 6.566, 7.191], [4.55, 3.762, 6.109], [10.686, 9.08, 2.472], [10.497, 10.812, 0.942], [2.083, 9.149, 3.312], [0.769, 0.953, 10.396], [7.344, 0.145, 6.655]], "Na": [[1.748, 9.104, 0.48], [9.184, 0.38, 9.092], [7.594, 3.239, 7.961], [0.545, 3.114, 8.435], [10.329, 6.456, 0.946], [7.239, 8.669, 9.448], [5.975, 1.087, 8.973], [7.004, 5.021, 10.419], [10.563, 1.261, 3.72]], "O": [[3.999, 3.158, 0.607], [9.372, 9.158, 9.494], [2.746, 10.051, 9.45], [10.848, 2.03, 10.541], [4.01, 8.929, 0.247], [5.129, 11.02, 1.453], [5.71, 6.543, 7.526], [2.514, 3.608, 3.078], [7.387, 1.219, 1.938], [0.058, 3.178, 2.763], [4.017, 7.968, 8.791], [4.938, 9.079, 4.994], [10.112, 0.941, 1.446], [5.859, 6.845, 10.046], [7.685, 1.531, 10.338], [7.857, 1.085, 7.401], [5.515, 10.097, 9.437], [0.818, 9.623, 2.706], [7.896, 5.937, 8.319], [4.986, 4.948, 2.311], [2.199, 7.702, 3.199], [10.203, 7.94, 3.081], [0.857, 0.681, 8.936], [6.596, 3.462, 0.878], [9.665, 8.26, 5.4], [6.558, 4.673, 4.068], [10.229, 7.028, 8.393], [1.533, 3.855, 0.79], [3.135, 9.783, 2.572], [7.31, 8.259, 4.351], [0.297, 10.777, 11.006], [2.713, 3.394, 9.479], [5.997, 0.143, 3.949], [8.113, 10.27, 5.965], [0.244, 7.833, 10.526], [5.216, 6.613, 3.992], [2.147, 10.557, 6.955], [2.022, 1.38, 11.011], [0.248, 6.743, 4.78], [2.457, 5.413, 4.636], [3.722, 3.608, 7.161], [7.587, 7.937, 7.03], [9.246, 5.664, 10.319], [2.057, 9.511, 4.748], [9.936, 9.678, 1.505], [3.657, 0.311, 5.224], [5.928, 0.028, 6.527], [3.927, 5.561, 8.946], [0.977, 5.523, 2.49], [5.894, 4.011, 6.258], [5.143, 2.268, 2.723], [7.407, 5.809, 5.971], [5.543, 8.619, 2.411], [4.024, 3.654, 4.847], [9.133, 2.977, 0.861], [0.507, 9.111, 8.351], [1.192, 0.828, 5.044], [5.512, 3.388, 9.148], [9.939, 4.512, 8.137]], "P": [[9.377, 5.718, 8.824], [10.592, 8.314, 9.309], [2.182, 10.886, 5.431], [4.956, 6.728, 8.866], [1.196, 3.973, 2.299]], "Si": [[4.199, 9.341, 9.73], [5.927, 0.865, 2.518], [4.11, 3.928, 8.732], [2.587, 2.873, 11.011], [7.676, 2.222, 0.655], [8.121, 8.679, 5.705], [4.453, 9.564, 1.673], [5.176, 3.467, 1.654], [5.755, 8.139, 3.941], [5.135, 10.678, 5.202], [1.543, 10.373, 8.444], [1.496, 6.426, 3.811]]}}, "structure_relaxed_by_dft": {"cubic_cell_side_angstrom": 11.106, "positions_angstrom": {"B": [[6.663, 4.863, 5.447], [5.617, 5.435, 3.445], [2.997, 4.24, 4.234], [10.395, 7.665, 4.45], [10.117, 2.066, 0.599], [7.205, 6.572, 7.207], [4.564, 3.763, 6.114], [10.698, 9.101, 2.473], [10.514, 10.838, 0.949], [2.077, 9.178, 3.308], [0.779, 0.954, 10.424], [7.359, 0.143, 6.679]], "Na": [[1.759, 9.132, 0.47], [9.195, 0.384, 9.132], [7.604, 3.248, 7.979], [0.543, 3.107, 8.461], [10.341, 6.469, 0.972], [7.265, 8.695, 9.369], [5.993, 1.1, 9.026], [7.028, 5.021, 10.442], [10.602, 1.271, 3.723]], "O": [[4.019, 3.145, 0.616], [9.392, 9.194, 9.505], [2.758, 10.061, 9.456], [10.88, 2.033, 10.571], [4.031, 8.961, 0.24], [5.143, 11.044, 1.463], [5.731, 6.551, 7.547], [2.508, 3.612, 3.086], [7.399, 1.227, 1.949], [0.064, 3.174, 2.717], [4.041, 7.978, 8.812], [4.941, 9.095, 5.018], [10.137, 0.948, 1.457], [5.884, 6.86, 10.057], [7.701, 1.539, 10.37], [7.878, 1.08, 7.431], [5.532, 10.114, 9.428], [0.809, 9.648, 2.704], [7.926, 5.952, 8.339], [4.986, 4.949, 2.326], [2.192, 7.725, 3.196], [10.222, 7.961, 3.086], [0.869, 0.677, 8.96], [6.611, 3.472, 0.894], [9.677, 8.272, 5.403], [6.576, 4.688, 4.073], [10.243, 7.057, 8.433], [1.568, 3.877, 0.79], [3.132, 9.811, 2.564], [7.313, 8.276, 4.364], [0.301, 10.805, 11.039], [2.732, 3.408, 9.507], [5.997, 0.135, 3.958], [8.117, 10.282, 5.987], [0.222, 7.864, 10.567], [5.225, 6.623, 4.005], [2.121, 10.561, 6.958], [2.036, 1.386, 11.035], [0.247, 6.751, 4.779], [2.477, 5.432, 4.629], [3.737, 3.615, 7.176], [7.601, 7.948, 7.04], [9.258, 5.7, 10.349], [2.056, 9.541, 4.747], [9.947, 9.706, 1.51], [3.658, 0.294, 5.255], [5.941, 0.035, 6.537], [3.95, 5.576, 8.962], [0.978, 5.525, 2.499], [5.91, 4.016, 6.265], [5.156, 2.271, 2.741], [7.427, 5.813, 5.987], [5.529, 8.639, 2.434], [4.03, 3.664, 4.856], [9.15, 2.987, 0.86], [0.51, 9.12, 8.39], [1.206, 0.836, 5.056], [5.529, 3.407, 9.169], [9.978, 4.544, 8.178]], "P": [[9.402, 5.744, 8.857], [10.609, 8.343, 9.344], [2.18, 10.906, 5.442], [4.978, 6.74, 8.883], [1.206, 3.981, 2.293]], "Si": [[4.215, 9.36, 9.744], [5.938, 0.866, 2.529], [4.12, 3.94, 8.747], [2.607, 2.879, 11.039], [7.693, 2.231, 0.667], [8.138, 8.694, 5.712], [4.456, 9.591, 1.677], [5.186, 3.468, 1.667], [5.752, 8.153, 3.961], [5.141, 10.698, 5.218], [1.545, 10.388, 8.459], [1.505, 6.441, 3.813]]}}, "run_times": ["melt and quench on the learned potential PET-MAD-S 1.6 (with VASP's single points, to correct its pressure), 6 runs (96 to 101 atoms): 4,830 to 8,516 s each on 4 vCPUs (AMD EPYC, Intel Xeon).", "r²SCAN+rVV10 relaxation in VASP, 6 runs (96 to 101 atoms): 375 to 1,699 s each on 16 vCPUs (AMD EPYC, Intel Xeon).", "r²SCAN response to a field in VASP, 4 runs (96 to 101 atoms): 1,073 to 1,647 s each on 16 vCPUs (AMD EPYC).", "r²SCAN response to a field in VASP (again, by damped steps, as the Born charges had missed their sum rule), 3 runs (97 to 101 atoms): 1,674 to 2,344 s each on 16 vCPUs (AMD EPYC).", "r²SCAN+rVV10 force constants in VASP, 4 runs (96 to 101 atoms): 726 to 1,093 s each on 16 vCPUs (Intel Xeon).", "r²SCAN+rVV10 elastic constants in VASP, 5 runs (96 to 101 atoms): 1,822 to 2,422 s each on 16 vCPUs (AMD EPYC).", "HSE06 levels in VASP, 4 runs (96 to 101 atoms): 73 to 266 s each on 16 vCPUs (AMD EPYC, Intel Xeon).", "r²SCAN optical spectrum in VASP, 4 runs (96 to 101 atoms): 527 to 660 s each on 16 vCPUs (AMD EPYC).", "r²SCAN+rVV10 elastic constants in VASP, with no result: 2,194 s on 16 vCPUs (Intel Xeon)."]}